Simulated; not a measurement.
{"formula": "Zn2P2S6", "space_group": "C2/m", "property": "point defect", "of": {"defect": "interstitial H"}, "method": {"name": "HSE06 supercell at one k-point, with the atoms held where r²SCAN+rVV10 left them after a search in PBEsol, and corrected for its size", "program": "VASP 6.6.1, with our DFT code for the band gap and the permittivities, and pydefect 0.10.1 for the correction", "known_error": "Hydrogen's levels were 0.09 eV from measured ones on average in eight semiconductors, though in wide gaps it came out deep where a shallow state is also seen."}, "notes": ["Charges from +1 to −1 were calculated, in a supercell of 50 atoms whose images lie 10.2 Å apart. There, at one mean-value k-point, away from Γ, VASP relaxed 14 defect structures with PBEsol, and then, with r²SCAN+rVV10, the best at each charge that the defect held. A relaxation stops, often at its first step in the second functional, once it is predicted to gain under 4 meV more in the first or 8 meV in the second, and that gain is counted. One that runs out of steps may have up to 50 meV left. The size correction (after Kumagai and Oba) uses a static permittivity of 5.0 to 18.0 by axis.", "Only its likeliest places were calculated, so a lower one may have been missed. Only the nearest neighbours are listed, so longer bonds may be left out.", "The remaining notes are on the crystal's structure and ground state.", "The gap in r²SCAN+rVV10 is typically 20 to 30% too narrow, by our tests."], "caution": "Some of these results are doubtful; see the notes after them.", "structure": {"cell": {"a": 5.946, "b": 10.297, "c": 6.758, "beta": 106.93}, "sites": [["Zn", "4g", 0, 0.1674, 0], ["P", "4i", 0.4434, 0, 0.8303], ["S", "4i", 0.2505, 0, 0.2462], ["S", "8j", 0.2474, 0.3345, 0.2474]], "relaxed_in": "r²SCAN+rVV10", "starting_structure": "a calculated one from the Materials Project"}, "values": {"host_band_gap_eV": 3.18, "stable_charges": [1, -1], "transition_levels": [{"charges": "+1/-1", "above_valence_band_eV": 1.72, "below_conduction_band_eV": 1.46}]}, "ground_state": {"method": "r²SCAN+rVV10", "program": "our DFT code", "energy_above_hull_meV_per_atom": 0, "magnetic_order": "none"}, "notes_on_the_results": {"notes": ["VASP then ran HSE06 on three of the defect's structures and on the perfect cell, with the atoms held. Those are the states that were stable in r²SCAN or might become so, and the hybrid hasn't tested any other charge. The valence-band top is the perfect cell's highest level, moved by r²SCAN's step from its k-point to the true top, and the gap of 3.2 eV is HSE06's by our DFT code.", "As the Fermi level rises through the gap, the defect's charge goes from +1 to −1. (+1/−1) lies 1.72 eV above the valence-band top and 1.46 eV below the conduction-band bottom. It takes more than one electron at once (negative U), and there the charge 0 lies 0.72 eV higher.", "Counting from the valence-band top, the study from r²SCAN+rVV10's energies, in the same gap, has (+1/−1) at 1.66 eV.", "At a charge of +1, it has 1 S at 1.35 Å. At a charge of −1, it has 1 P at 1.39 Å.", "HSE06 often makes so wide a gap too narrow, by a few tenths of an eV or, in the widest, by over 2 eV, so levels may lie further from one edge or both than is given, and one just inside the true gap may be missed."]}, "run_times": {"this_property": ["Our DFT code, r²SCAN single point, 2 runs (10 atoms): 4 s (48 k-points) and 12 s (192 k-points) on 4 vCPUs.", "Our DFT code, r²SCAN single point with band energies, 3 runs (10 atoms, 48 k-points): from 10 s (bands at 54 k-points) to 14 s (bands at 119 k-points) on 4 vCPUs, summing to 37 s.", "Our DFT code, HSE06 single point with band energies (10 atoms, 48 k-points, bands at 6 k-points): 75 s on 16 vCPUs (AMD EPYC).", "Our DFT code, r²SCAN single point with band energies (10 atoms, 100 k-points, bands at 4 k-points): 10 s on 4 vCPUs (AMD EPYC).", "Our DFT code, r²SCAN DFPT Γ-point phonons, permittivity and Born charges with their ground state (10 atoms, 84 k-points, further k-points of its own for the field's response): 5 s on one H100 GPU.", "pydefect, finite-size charge corrections, 16 runs: 2 to 4 s each on 4 vCPUs (AMD EPYC), summing to 45 s.", "Its runs, timed or not, include those on the perfect crystal, and the semilocal search for the defect's structures."]}}